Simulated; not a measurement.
{"material": "amorphous SiO₂/largely crystalline HfO₂ with an oxide layer of 50% Ca and 50% Sr", "family": "dipole layers between amorphous silica and largely crystalline hafnia", "design": {"dopant": "Sr", "codopant": "Ca", "share": 50}, "added_cations_1e14_per_cm2": {"Ca": 3.63, "Sr": 3.63}, "method": "Learned potentials made this structure. NEP89 quenched the two films, and PET-MAD relaxed them, and then, with every mass set to 25 u, melted the middle of the stack at 5000 K, held it at 3200 K for 4.5 ps, cooled it to 1400 K in 9 ps and then to 100 K, and relaxed it. r²SCAN at 500 eV (PAW, Γ point, dipole correction) then relaxed it for up to 12 steps, towards 0.12 eV/Å. Atoms tagged 0 stayed where the potentials put them, and those tagged 2 moved as one body. The undoped stacks' and crystalline oxides' values were calculated beforehand in the DFT code, with the same PAW files. A threshold shift is the vacuum step of a blank, which is the same stack with a layer of HfO₂, less this stack's.", "check_against_measurements": "This method missed its check: for six elements, differences between mean shifts were 0.32 V off, where 0.25 was allowed and predicting no change gives 0.44. That supports a large change's direction, and not its size. The other quantities are unchecked. No measured shift was compared for Ca. Measured with Sr alone, in other stacks: the most negative of five caps of unknown dose (Kirsch et al., Applied Physics Letters, 2008), whose shifts were 0.25 to 0.6 V in size (Sivasubramani et al., VLSI Symposium 2007).", "limits": "There is no silicon channel, gate metal or fixed charge, and the layer was put at the interface by hand. The potentials have no explicit long-range electrostatics. PET-MAD's energies favour large dipoles more than r²SCAN's do, so it probably exaggerates differences between layers. The slab's free faces can set its gap. The melt's height is fixed by an assumed volume for each oxide, which the added thickness mostly repeats.", "note": "This is one small glass. Its step scatters from glass to glass by 0.6 to 1.2 V, depending on the layer, so only the mean of many is a prediction. A state's shares are as the DFT code divides it among the atoms, and another division would give other shares.", "zero_of_the_shifts": "The blank only adds HfO₂ to HfO₂, which should shift nothing, yet its vacuum step lies 0.26 ± 0.05 V from that of the stack with no layer, for an unknown cause. So the zero of these shifts is unsure by about that much, and those from the blank were mostly more negative than the measured ones.", "threshold_shift_of_all_cells_V": {"mean": -1.178, "standard_error": 0.075, "cells": 127, "mean_from_the_stack_with_no_layer": -0.917}, "r2SCAN": {"vacuum_step_hafnia_less_silica_eV": 0.152, "slab_gap_eV": 3.767, "highest_filled_state_shares": {"O": 0.94, "Si": 0.01, "Hf": 0.02, "Sr": 0.02, "Ca": 0.01}, "lowest_empty_state_shares": {"O": 0.66, "Si": 0.27, "Hf": 0.0, "Sr": 0.03, "Ca": 0.03}, "threshold_shift_V": -1.974, "largest_force_left_eV_per_angstrom": 0.106, "dopants": {"Ca": {"effective_coordination_number": 4.95, "oxygen_bond_angstrom": 2.338, "share_of_its_oxygens_on_Si": 0.81, "share_of_its_oxygens_on_Hf": 0.48}, "Sr": {"effective_coordination_number": 4.86, "oxygen_bond_angstrom": 2.507, "share_of_its_oxygens_on_Si": 0.72, "share_of_its_oxygens_on_Hf": 0.33}}, "Si_O_Si_bridges": 37, "oxygens_on_one_Si": 22, "O_O_bonds": 0}, "structure_from_the_learned_potentials": {"cell_angstrom": [10.5, 10.5, 29.0], "elements": "O O Si O O O O O O Si Si Si Si O O Si O Si O O O Si Si O O Si O O Si O O O O Si O Si Si O O Si O O O O O O O O Si O O O Si O O O O Si Si Si Si O Si Si O O O O O Si O O Hf O O Hf O Hf Hf O O O Hf Hf O O Hf O Hf O Hf O O O Hf O Hf O O O O O Hf O O O O O O O O O O O O O O O O Hf O O Hf Hf O O O Hf O O Hf Hf O O O Hf O O Hf Hf O Hf Hf Hf Sr Sr O Ca Ca O O Sr O Sr O Ca Ca O O O", "tags": "1100100101001000111011101110101010011110011010010110010101100001001110102121212121212111222222121111122122221112111121111112112222112222122121221111111111111111", "positions_angstrom": [[7.62, 3.378, 12.51], [4.249, 8.551, 9.959], [0.344, 5.976, 6.287], [9.718, 9.804, 5.476], [4.232, 3.319, 11.071], [4.152, 6.838, 7.974], [7.251, 0.693, 5.36], [8.032, 6.297, 11.849], [0.529, 8.757, 7.594], [5.943, 8.761, 14.622], [0.458, 9.596, 8.966], [3.5, 6.407, 6.547], [7.862, 7.554, 12.879], [6.832, 5.11, 6.837], [0.654, 3.058, 8.019], [5.507, 4.121, 6.706], [7.142, 10.308, 9.848], [8.135, 9.1, 10.4], [8.022, 5.319, 9.315], [6.113, 8.684, 7.98], [2.133, 2.075, 10.158], [3.16, 2.194, 11.432], [7.22, 6.242, 10.413], [4.323, 5.068, 6.09], [0.272, 5.415, 16.131], [2.81, 8.19, 10.726], [2.353, 2.813, 12.742], [5.189, 3.599, 8.214], [0.663, 2.101, 9.383], [5.562, 2.706, 5.834], [5.785, 5.618, 10.556], [8.28, 10.356, 7.563], [8.171, 8.984, 12.018], [6.818, 10.139, 8.246], [4.544, 0.043, 5.444], [3.355, 10.15, 13.078], [2.637, 7.153, 18.909], [2.859, 8.862, 12.231], [9.613, 9.316, 9.844], [5.759, 1.071, 5.997], [3.595, 9.379, 7.594], [8.967, 7.502, 14.009], [3.836, 0.77, 11.951], [9.48, 6.137, 7.217], [2.294, 0.514, 13.978], [8.721, 3.647, 7.567], [3.735, 7.748, 5.585], [1.642, 8.999, 9.916], [0.486, 8.895, 5.96], [10.035, 2.52, 10.417], [7.451, 7.749, 9.866], [1.92, 6.02, 6.765], [4.563, 8.34, 8.398], [3.298, 3.181, 19.911], [1.916, 9.595, 5.516], [3.616, 5.357, 15.228], [0.292, 7.362, 5.391], [0.608, 9.179, 16.096], [1.608, 2.033, 14.02], [8.717, 0.44, 6.092], [3.476, 9.358, 5.966], [0.119, 4.393, 5.808], [10.071, 3.192, 6.803], [7.06, 3.37, 14.041], [9.642, 1.796, 6.09], [0.574, 0.648, 8.59], [1.484, 8.3, 14.938], [6.919, 9.997, 14.642], [1.885, 2.81, 15.422], [8.234, 5.179, 7.704], [4.425, 9.524, 14.206], [5.866, 0.78, 7.593], [6.582, 5.872, 22.113], [1.032, 4.377, 18.239], [4.833, 6.986, 21.822], [6.932, 7.001, 18.136], [6.58, 4.499, 23.585], [4.71, 4.472, 19.303], [1.334, 3.208, 23.213], [6.34, 3.342, 19.627], [3.084, 4.499, 23.584], [7.057, 4.823, 14.848], [8.333, 8.459, 23.209], [0.182, 6.73, 14.657], [1.335, 9.714, 21.627], [10.055, 10.483, 20.012], [6.868, 1.795, 18.393], [8.181, 0.326, 17.864], [3.082, 5.872, 22.111], [3.082, 9.749, 23.585], [10.083, 0.626, 22.109], [10.083, 4.502, 23.586], [3.083, 2.058, 23.64], [6.583, 7.308, 23.638], [1.432, 3.195, 19.74], [1.334, 4.463, 21.63], [8.211, 4.47, 19.536], [5.409, 3.076, 14.268], [8.71, 2.801, 18.682], [3.806, 3.91, 17.486], [5.499, 5.704, 17.622], [8.331, 4.464, 21.63], [8.333, 3.208, 23.213], [8.823, 7.867, 18.741], [10.083, 2.06, 23.637], [3.082, 7.308, 23.636], [4.833, 1.737, 21.823], [10.083, 7.311, 23.637], [6.211, 2.92, 16.904], [0.808, 5.508, 13.296], [6.617, 0.488, 20.04], [8.331, 9.713, 21.625], [10.216, 7.893, 16.591], [1.094, 1.557, 18.712], [9.947, 5.52, 19.97], [1.173, 7.809, 19.242], [8.332, 6.988, 21.822], [3.243, 6.003, 19.894], [6.625, 5.883, 19.884], [2.209, 4.539, 16.498], [5.732, 8.0, 16.032], [5.246, 0.513, 17.803], [10.336, 6.426, 18.071], [6.582, 0.623, 22.113], [6.414, 8.59, 19.189], [3.099, 0.253, 20.005], [10.082, 9.752, 23.579], [1.334, 8.458, 23.209], [4.832, 9.71, 21.628], [1.334, 1.74, 21.822], [8.29, 9.651, 19.441], [1.371, 10.109, 19.246], [4.834, 4.461, 21.628], [6.584, 2.058, 23.639], [6.583, 9.749, 23.584], [4.833, 8.456, 23.212], [10.283, 10.405, 15.546], [8.332, 1.739, 21.822], [3.082, 0.623, 22.114], [5.384, 4.492, 15.964], [1.332, 6.988, 21.821], [4.873, 9.914, 19.38], [10.082, 5.874, 22.114], [4.834, 3.207, 23.211], [3.255, 5.22, 12.829], [9.907, 2.037, 16.672], [1.661, 9.638, 17.254], [5.719, 1.174, 15.514], [3.458, 8.12, 16.238], [8.416, 5.586, 17.81], [6.333, 7.702, 13.412], [8.904, 0.356, 13.684], [0.058, 2.11, 13.685], [6.566, 3.05, 10.282], [3.701, 8.363, 18.676], [9.914, 3.801, 12.299], [3.916, 4.987, 9.521], [2.724, 6.598, 10.808], [2.33, 6.516, 17.436], [7.843, 2.186, 14.842]]}, "structure_after_r2SCAN": {"cell_angstrom": [10.5, 10.5, 29.0], "elements": "O O Si O O O O O O Si Si Si Si O O Si O Si O O O Si Si O O Si O O Si O O O O Si O Si Si O O Si O O O O O O O O Si O O O Si O O O O Si Si Si Si O Si Si O O O O O Si O O Hf O O Hf O Hf Hf O O O Hf Hf O O Hf O Hf O Hf O O O Hf O Hf O O O O O Hf O O O O O O O O O O O O O O O O Hf O O Hf Hf O O O Hf O O Hf Hf O O O Hf O O Hf Hf O Hf Hf Hf Sr Sr O Ca Ca O O Sr O Sr O Ca Ca O O O", "tags": "1100100101001000111011101110101010011110011010010110010101100001001110102121212121212111222222121111122122221112111121111112112222112222122121221111111111111111", "positions_angstrom": [[7.491, 3.434, 12.403], [4.251, 8.558, 9.955], [0.344, 5.976, 6.287], [9.718, 9.804, 5.476], [4.198, 3.315, 11.025], [4.152, 6.838, 7.974], [7.251, 0.693, 5.36], [7.901, 6.291, 11.814], [0.529, 8.757, 7.594], [5.85, 8.769, 14.58], [0.458, 9.596, 8.966], [3.5, 6.407, 6.547], [7.725, 7.538, 12.847], [6.832, 5.11, 6.837], [0.654, 3.058, 8.019], [5.507, 4.121, 6.706], [7.137, 10.294, 9.84], [8.132, 9.075, 10.374], [8.01, 5.286, 9.31], [6.113, 8.684, 7.98], [2.099, 2.08, 10.142], [3.133, 2.192, 11.409], [7.171, 6.247, 10.348], [4.323, 5.068, 6.09], [0.086, 5.414, 15.969], [2.803, 8.185, 10.696], [2.326, 2.815, 12.703], [5.189, 3.599, 8.214], [0.635, 2.099, 9.377], [5.562, 2.706, 5.834], [5.712, 5.68, 10.415], [8.28, 10.356, 7.563], [8.078, 8.952, 11.983], [6.818, 10.139, 8.246], [4.544, 0.043, 5.444], [3.276, 10.147, 13.039], [2.413, 7.172, 18.766], [2.832, 8.833, 12.204], [9.618, 9.333, 9.856], [5.759, 1.071, 5.997], [3.595, 9.379, 7.594], [8.825, 7.47, 13.973], [3.786, 0.753, 11.908], [9.48, 6.137, 7.217], [2.186, 0.507, 13.89], [8.721, 3.647, 7.567], [3.735, 7.748, 5.585], [1.649, 9.012, 9.895], [0.486, 8.895, 5.96], [9.974, 2.526, 10.362], [7.515, 7.725, 9.771], [1.92, 6.02, 6.765], [4.563, 8.34, 8.398], [3.051, 3.22, 19.765], [1.916, 9.595, 5.516], [3.419, 5.397, 15.119], [0.292, 7.362, 5.391], [0.491, 9.2, 15.955], [1.488, 2.021, 13.913], [8.717, 0.44, 6.092], [3.476, 9.358, 5.966], [0.119, 4.393, 5.808], [10.071, 3.192, 6.803], [6.901, 3.409, 13.925], [9.642, 1.796, 6.09], [0.574, 0.648, 8.59], [1.38, 8.32, 14.807], [6.834, 9.99, 14.57], [1.693, 2.801, 15.316], [8.234, 5.179, 7.704], [4.333, 9.54, 14.186], [5.866, 0.78, 7.593], [6.344, 5.886, 21.956], [0.814, 4.358, 18.083], [4.595, 7.0, 21.665], [6.713, 7.046, 17.952], [6.342, 4.513, 23.428], [4.488, 4.503, 19.177], [1.096, 3.222, 23.056], [6.107, 3.366, 19.462], [2.846, 4.514, 23.427], [6.861, 4.857, 14.728], [8.095, 8.473, 23.052], [0.077, 6.743, 14.529], [1.097, 9.728, 21.469], [9.824, 10.481, 19.853], [6.66, 1.814, 18.259], [7.976, 0.352, 17.72], [2.844, 5.886, 21.953], [2.844, 9.763, 23.428], [9.845, 0.64, 21.952], [9.845, 4.516, 23.428], [2.845, 2.072, 23.482], [6.345, 7.322, 23.481], [1.188, 3.217, 19.622], [1.096, 4.477, 21.472], [7.971, 4.513, 19.382], [5.254, 3.08, 14.11], [8.485, 2.835, 18.551], [3.614, 3.901, 17.349], [5.293, 5.71, 17.468], [8.093, 4.478, 21.473], [8.095, 3.222, 23.055], [8.606, 7.901, 18.542], [9.845, 2.074, 23.48], [2.844, 7.322, 23.478], [4.595, 1.751, 21.665], [9.845, 7.325, 23.48], [6.014, 2.912, 16.743], [0.684, 5.548, 13.133], [6.386, 0.511, 19.88], [8.093, 9.727, 21.468], [10.089, 7.92, 16.441], [0.864, 1.571, 18.589], [9.726, 5.536, 19.811], [0.955, 7.825, 19.1], [8.094, 7.002, 21.664], [3.003, 6.018, 19.752], [6.386, 5.912, 19.724], [2.011, 4.536, 16.393], [5.645, 8.003, 15.99], [5.048, 0.509, 17.638], [10.11, 6.448, 17.919], [6.344, 0.637, 21.955], [6.2, 8.608, 19.042], [2.879, 0.258, 19.845], [9.844, 9.766, 23.421], [1.096, 8.473, 23.052], [4.594, 9.724, 21.471], [1.096, 1.754, 21.665], [8.061, 9.663, 19.288], [1.15, 10.122, 19.115], [4.596, 4.475, 21.47], [6.346, 2.072, 23.481], [6.345, 9.764, 23.427], [4.595, 8.47, 23.054], [10.173, 10.434, 15.404], [8.094, 1.753, 21.664], [2.844, 0.637, 21.956], [5.187, 4.488, 15.846], [1.094, 7.002, 21.663], [4.654, 9.93, 19.222], [9.844, 5.888, 21.956], [4.596, 3.221, 23.054], [3.139, 5.218, 12.763], [9.741, 2.041, 16.612], [1.517, 9.649, 17.131], [5.582, 1.172, 15.378], [3.322, 8.07, 16.137], [8.2, 5.609, 17.65], [6.194, 7.705, 13.362], [8.778, 0.399, 13.584], [-0.033, 2.099, 13.466], [6.52, 3.042, 10.237], [3.511, 8.347, 18.523], [9.786, 3.844, 12.216], [3.849, 4.961, 9.483], [2.69, 6.596, 10.725], [2.111, 6.51, 17.305], [7.701, 2.227, 14.711]]}, "run_times": ["melt and quench of 2 cells with the learned potential PET-MAD, 64 runs (160 atoms): 1,929 to 5,325 s each on 4 vCPUs (AMD EPYC, Intel Xeon).", "r²SCAN relaxation, 127 runs (160 atoms): 106 to 887 s each on 16 vCPUs (AMD EPYC, Intel Xeon).", "HSE06 single point, 4 runs (160 atoms): 398 to 723 s each on 16 vCPUs (AMD EPYC, Intel Xeon)."]}